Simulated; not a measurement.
{"series": "On surfaces of HfF₄, a metal atom takes 3 CH₃ in exchange for the surface's halide", "what_changes": "the face or the site", "about": "These values are gathered from the members' own records, and the series may have further members that aren't given here. A pair of members is compared in the methods that have both. The methods disagree on it if two put it in opposite orders, each by more than any stated margin, and it's otherwise too close to tell if one is within that margin. Signs are counted likewise. A percentage is null where the mean size is within the margin. Agreement between methods doesn't show that they're right.", "quantities": [{"quantity": "the energy to take up the last ligand from its acid, in eV", "methods_and_checks": ["A model of a step in thermal atomic layer etching. Materials and reagents are varied systematically, so this pair needn't be a known or workable etch. Each value is the energy of its equation's right side less the left, so a large positive one is a very unfavourable step. What isn't in square brackets is a gas. Each gas is the one written molecule, though some would condense or form dimers, as those of Al and Ga do strongly. Plane-wave PAW DFT, with no zero-point terms. Learned potentials proposed the structures, r²SCAN+rVV10 converged them, and any other method is a single point on those. RPBE has no dispersion term, so can put a state that dispersion binds, as it does a large adsorbed molecule, far too high. This sort missed our check against the temperatures at which chlorosilanes and TiCl₄ begin to etch fluoride powders, which tests only an order. Over 17 cases, the energy of an atom's whole removal from one flat face in r²SCAN+rVV10 put 28 of 38 like pairs (74%) in the measured order, where the mark was 75% and chance gives 50%. Those cases rest on seven slabs, and no other ligand or sort of surface was tested. With two or more ligands on the atom, one search alone can miss a far lower form. "], "members": [{"member": "HfF₄(-111)", "note": "[Hf with 2 CH₃] + CH₄ → [Hf with 3 CH₃] + HF. With 2 CH₃, a form with a ligand on a neighbouring atom may lie lower. With 3 CH₃, a form with a ligand on a neighbouring atom may lie lower. This slab ends otherwise than ZrF₄'s of the same face, with two terminal F on the site for one, so their difference isn't the element's.", "r²SCAN+rVV10": 2.97, "HSE06-D3(BJ)": 2.82, "rev-vdW-DF2": 2.89, "RPBE": 3.11, "ωB97M-V": 2.96}, {"member": "HfF₄(100)", "note": "[Hf with 2 CH₃] + CH₄ → [Hf with 3 CH₃] + HF. With 2 CH₃, a form with a ligand on a neighbouring atom may lie lower. With 3 CH₃, a form with a ligand on a neighbouring atom may lie lower.", "r²SCAN+rVV10": 3.13, "HSE06-D3(BJ)": 2.98, "rev-vdW-DF2": 3.07, "RPBE": 3.35, "ωB97M-V": 3.09}, {"member": "HfF₄(100) with one added HfF₄ unit", "note": "[Hf with 2 CH₃] + CH₄ → [Hf with 3 CH₃] + HF. It starts from a rebuilt surface, 0.09 eV below the prepared one in r²SCAN+rVV10, in which the Hf atom has 6 F as neighbours. HSE06-D3(BJ), rev-vdW-DF2 and above all RPBE put the prepared surface below the rebuilt one, which shifts their values wherever only one side is rebuilt. With 2 CH₃, a form with a ligand on a neighbouring atom may lie lower. With 3 CH₃, a form with a ligand on a neighbouring atom may lie lower.", "r²SCAN+rVV10": 2.73, "HSE06-D3(BJ)": 2.21, "rev-vdW-DF2": 2.26, "RPBE": 1.29, "ωB97M-V": 2.77}, {"member": "amorphous HfF₄", "note": "[Hf with 2 CH₃] + CH₄ → [Hf with 3 CH₃] + HF. With 2 CH₃, a form with a ligand on a neighbouring atom may lie lower. With 3 CH₃, a form with a ligand on a neighbouring atom may lie lower. Its own record lists a doubt.", "r²SCAN+rVV10": 2.89, "HSE06-D3(BJ)": 2.79, "rev-vdW-DF2": 2.81, "RPBE": 3.06, "ωB97M-V": 2.83}], "agreement": {"margin": 0.03, "all methods but RPBE": {"on_each_member's_sign": {"agree": 4, "disagree": 0}, "on_each_pair's_order": {"agree": 5, "disagree": 0, "too_close_to_tell": 1}}, "all methods": {"on_each_member's_sign": {"agree": 4, "disagree": 0}, "on_each_pair's_order": {"agree": 5, "disagree": 0, "too_close_to_tell": 1}}, "HSE06-D3(BJ) against r²SCAN+rVV10": {"on_each_member's_sign": {"agree": 4, "disagree": 0}, "on_each_pair's_order": {"agree": 5, "disagree": 0, "too_close_to_tell": 1}, "mean_difference": -0.23, "mean_absolute_difference_as_percent_of_the_mean_size": 7.8, "mean_absolute_difference_in_changes_between_members_as_percent_of_their_mean_size": 98.4}, "rev-vdW-DF2 against r²SCAN+rVV10": {"on_each_member's_sign": {"agree": 4, "disagree": 0}, "on_each_pair's_order": {"agree": 6, "disagree": 0}, "mean_difference": -0.173, "mean_absolute_difference_as_percent_of_the_mean_size": 5.9, "mean_absolute_difference_in_changes_between_members_as_percent_of_their_mean_size": 96.1}, "ωB97M-V against r²SCAN+rVV10": {"on_each_member's_sign": {"agree": 4, "disagree": 0}, "on_each_pair's_order": {"agree": 6, "disagree": 0}, "mean_difference": -0.0175, "mean_absolute_difference_as_percent_of_the_mean_size": 1.3, "mean_absolute_difference_in_changes_between_members_as_percent_of_their_mean_size": 25.8}, "RPBE against r²SCAN+rVV10": {"on_each_member's_sign": {"agree": 4, "disagree": 0}, "on_each_pair's_order": {"agree": 6, "disagree": 0}, "mean_difference": -0.228, "mean_absolute_difference_as_percent_of_the_mean_size": 16.8, "mean_absolute_difference_in_changes_between_members_as_percent_of_their_mean_size": 391.4}}}, {"quantity": "the energy for the atom to leave with its ligands, in eV", "methods_and_checks": ["A model of a step in thermal atomic layer etching. Materials and reagents are varied systematically, so this pair needn't be a known or workable etch. Each value is the energy of its equation's right side less the left, so a large positive one is a very unfavourable step. What isn't in square brackets is a gas. Each gas is the one written molecule, though some would condense or form dimers, as those of Al and Ga do strongly. Plane-wave PAW DFT, with no zero-point terms. Learned potentials proposed the structures, r²SCAN+rVV10 converged them, and any other method is a single point on those. RPBE has no dispersion term, so can put a state that dispersion binds, as it does a large adsorbed molecule, far too high. This sort missed our check against the temperatures at which chlorosilanes and TiCl₄ begin to etch fluoride powders, which tests only an order. Over 17 cases, the energy of an atom's whole removal from one flat face in r²SCAN+rVV10 put 28 of 38 like pairs (74%) in the measured order, where the mark was 75% and chance gives 50%. Those cases rest on seven slabs, and no other ligand or sort of surface was tested. With two or more ligands on the atom, one search alone can miss a far lower form. "], "members": [{"member": "HfF₄(-111)", "note": "[Hf with 3 CH₃] → [vacancy] + HfF(CH₃)₃. With 3 CH₃, a form with a ligand on a neighbouring atom may lie lower. This slab ends otherwise than ZrF₄'s of the same face, with two terminal F on the site for one, so their difference isn't the element's.", "r²SCAN+rVV10": 2.31, "HSE06-D3(BJ)": 2.23, "rev-vdW-DF2": 1.73, "ωB97M-V": 2.3}, {"member": "HfF₄(100)", "note": "[Hf with 3 CH₃] → [vacancy] + HfF(CH₃)₃. With 3 CH₃, a form with a ligand on a neighbouring atom may lie lower.", "r²SCAN+rVV10": 2.77, "HSE06-D3(BJ)": 2.43, "rev-vdW-DF2": 1.82, "RPBE": -0.62, "ωB97M-V": 2.85}, {"member": "HfF₄(100) with one added HfF₄ unit", "note": "[Hf with 3 CH₃] → [vacancy] + HfF(CH₃)₃. It starts from a rebuilt surface, 0.09 eV below the prepared one in r²SCAN+rVV10, in which the Hf atom has 6 F as neighbours. HSE06-D3(BJ), rev-vdW-DF2 and above all RPBE put the prepared surface below the rebuilt one, which shifts their values wherever only one side is rebuilt. With 3 CH₃, a form with a ligand on a neighbouring atom may lie lower.", "r²SCAN+rVV10": 1.79, "HSE06-D3(BJ)": 1.66, "rev-vdW-DF2": 1.33, "RPBE": 0.24, "ωB97M-V": 1.75}, {"member": "amorphous HfF₄", "note": "[Hf with 3 CH₃] → [vacancy] + HfF(CH₃)₃. With 3 CH₃, a form with a ligand on a neighbouring atom may lie lower. Its own record lists a doubt.", "r²SCAN+rVV10": 2.5, "HSE06-D3(BJ)": 2.32, "rev-vdW-DF2": 1.84, "RPBE": 0.01, "ωB97M-V": 2.57}]}, {"quantity": "the energy of the whole removal from this site, in eV", "methods_and_checks": ["A model of a step in thermal atomic layer etching. Materials and reagents are varied systematically, so this pair needn't be a known or workable etch. Each value is the energy of its equation's right side less the left, so a large positive one is a very unfavourable step. What isn't in square brackets is a gas. Each gas is the one written molecule, though some would condense or form dimers, as those of Al and Ga do strongly. Plane-wave PAW DFT, with no zero-point terms. Learned potentials proposed the structures, r²SCAN+rVV10 converged them, and any other method is a single point on those. RPBE has no dispersion term, so can put a state that dispersion binds, as it does a large adsorbed molecule, far too high. This sort missed our check against the temperatures at which chlorosilanes and TiCl₄ begin to etch fluoride powders, which tests only an order. Over 17 cases, the energy of an atom's whole removal from one flat face in r²SCAN+rVV10 put 28 of 38 like pairs (74%) in the measured order, where the mark was 75% and chance gives 50%. Those cases rest on seven slabs, and no other ligand or sort of surface was tested. With two or more ligands on the atom, one search alone can miss a far lower form. "], "members": [{"member": "HfF₄(-111)", "note": "[surface] + 3 CH₄ → [vacancy] + HfF(CH₃)₃ + 3 HF. This slab ends otherwise than ZrF₄'s of the same face, with two terminal F on the site for one, so their difference isn't the element's.", "r²SCAN+rVV10": 10.2, "HSE06-D3(BJ)": 9.65, "rev-vdW-DF2": 9.4, "RPBE": 8.17, "ωB97M-V": 9.97}, {"member": "HfF₄(100)", "note": "[surface] + 3 CH₄ → [vacancy] + HfF(CH₃)₃ + 3 HF.", "r²SCAN+rVV10": 10.88, "HSE06-D3(BJ)": 10.08, "rev-vdW-DF2": 9.74, "RPBE": 7.82, "ωB97M-V": 10.71}, {"member": "HfF₄(100) with one added HfF₄ unit", "note": "[surface] + 3 CH₄ → [vacancy] + HfF(CH₃)₃ + 3 HF. It starts from a rebuilt surface, 0.09 eV below the prepared one in r²SCAN+rVV10, in which the Hf atom has 6 F as neighbours. HSE06-D3(BJ), rev-vdW-DF2 and above all RPBE put the prepared surface below the rebuilt one, which shifts their values wherever only one side is rebuilt.", "r²SCAN+rVV10": 9.45, "HSE06-D3(BJ)": 8.46, "rev-vdW-DF2": 8.32, "ωB97M-V": 9.29}, {"member": "amorphous HfF₄", "note": "[surface] + 3 CH₄ → [vacancy] + HfF(CH₃)₃ + 3 HF. Its own record lists a doubt.", "r²SCAN+rVV10": 10.23, "HSE06-D3(BJ)": 9.58, "rev-vdW-DF2": 9.28, "RPBE": 7.72, "ωB97M-V": 10.08}]}, {"quantity": "the energy to take up the last ligand from another reagent, in eV", "methods_and_checks": ["A model of a step in thermal atomic layer etching. Materials and reagents are varied systematically, so this pair needn't be a known or workable etch. Each value is the energy of its equation's right side less the left, so a large positive one is a very unfavourable step. What isn't in square brackets is a gas. Each gas is the one written molecule, though some would condense or form dimers, as those of Al and Ga do strongly. Plane-wave PAW DFT, with no zero-point terms. Learned potentials proposed the structures, r²SCAN+rVV10 converged them, and any other method is a single point on those. RPBE has no dispersion term, so can put a state that dispersion binds, as it does a large adsorbed molecule, far too high. This sort missed our check against the temperatures at which chlorosilanes and TiCl₄ begin to etch fluoride powders, which tests only an order. Over 17 cases, the energy of an atom's whole removal from one flat face in r²SCAN+rVV10 put 28 of 38 like pairs (74%) in the measured order, where the mark was 75% and chance gives 50%. Those cases rest on seven slabs, and no other ligand or sort of surface was tested. With two or more ligands on the atom, one search alone can miss a far lower form. "], "members": [{"member": "HfF₄(-111)", "note": "[Hf with 2 CH₃] + Al(CH₃)₃ → [Hf with 3 CH₃] + AlF(CH₃)₂. With 2 CH₃, a form with a ligand on a neighbouring atom may lie lower. With 3 CH₃, a form with a ligand on a neighbouring atom may lie lower. This slab ends otherwise than ZrF₄'s of the same face, with two terminal F on the site for one, so their difference isn't the element's.", "r²SCAN+rVV10": 0.8, "HSE06-D3(BJ)": 0.78, "rev-vdW-DF2": 0.79, "ωB97M-V": 0.84}, {"member": "HfF₄(100)", "note": "[Hf with 2 CH₃] + Al(CH₃)₃ → [Hf with 3 CH₃] + AlF(CH₃)₂. With 2 CH₃, a form with a ligand on a neighbouring atom may lie lower. With 3 CH₃, a form with a ligand on a neighbouring atom may lie lower.", "r²SCAN+rVV10": 0.96, "HSE06-D3(BJ)": 0.94, "rev-vdW-DF2": 0.96, "RPBE": 1.29, "ωB97M-V": 0.97}, {"member": "HfF₄(100) with one added HfF₄ unit", "note": "[Hf with 2 CH₃] + Al(CH₃)₃ → [Hf with 3 CH₃] + AlF(CH₃)₂. It starts from a rebuilt surface, 0.09 eV below the prepared one in r²SCAN+rVV10, in which the Hf atom has 6 F as neighbours. HSE06-D3(BJ), rev-vdW-DF2 and above all RPBE put the prepared surface below the rebuilt one, which shifts their values wherever only one side is rebuilt. With 2 CH₃, a form with a ligand on a neighbouring atom may lie lower. With 3 CH₃, a form with a ligand on a neighbouring atom may lie lower.", "r²SCAN+rVV10": 0.56, "HSE06-D3(BJ)": 0.17, "rev-vdW-DF2": 0.16, "RPBE": -0.77, "ωB97M-V": 0.65}, {"member": "amorphous HfF₄", "note": "[Hf with 2 CH₃] + Al(CH₃)₃ → [Hf with 3 CH₃] + AlF(CH₃)₂. With 2 CH₃, a form with a ligand on a neighbouring atom may lie lower. With 3 CH₃, a form with a ligand on a neighbouring atom may lie lower. Its own record lists a doubt.", "r²SCAN+rVV10": 0.72, "HSE06-D3(BJ)": 0.75, "rev-vdW-DF2": 0.71, "RPBE": 1.0, "ωB97M-V": 0.71}]}, {"quantity": "the energy of the whole removal from this site by that reagent, in eV", "methods_and_checks": ["A model of a step in thermal atomic layer etching. Materials and reagents are varied systematically, so this pair needn't be a known or workable etch. Each value is the energy of its equation's right side less the left, so a large positive one is a very unfavourable step. What isn't in square brackets is a gas. Each gas is the one written molecule, though some would condense or form dimers, as those of Al and Ga do strongly. Plane-wave PAW DFT, with no zero-point terms. Learned potentials proposed the structures, r²SCAN+rVV10 converged them, and any other method is a single point on those. RPBE has no dispersion term, so can put a state that dispersion binds, as it does a large adsorbed molecule, far too high. This sort missed our check against the temperatures at which chlorosilanes and TiCl₄ begin to etch fluoride powders, which tests only an order. Over 17 cases, the energy of an atom's whole removal from one flat face in r²SCAN+rVV10 put 28 of 38 like pairs (74%) in the measured order, where the mark was 75% and chance gives 50%. Those cases rest on seven slabs, and no other ligand or sort of surface was tested. With two or more ligands on the atom, one search alone can miss a far lower form. "], "members": [{"member": "HfF₄(-111)", "note": "[surface] + 3 Al(CH₃)₃ → [vacancy] + HfF(CH₃)₃ + 3 AlF(CH₃)₂. This slab ends otherwise than ZrF₄'s of the same face, with two terminal F on the site for one, so their difference isn't the element's.", "r²SCAN+rVV10": 3.69, "HSE06-D3(BJ)": 3.53, "rev-vdW-DF2": 3.09, "RPBE": 1.99, "ωB97M-V": 3.63}, {"member": "HfF₄(100)", "note": "[surface] + 3 Al(CH₃)₃ → [vacancy] + HfF(CH₃)₃ + 3 AlF(CH₃)₂.", "r²SCAN+rVV10": 4.37, "HSE06-D3(BJ)": 3.96, "rev-vdW-DF2": 3.44, "RPBE": 1.64, "ωB97M-V": 4.36}, {"member": "HfF₄(100) with one added HfF₄ unit", "note": "[surface] + 3 Al(CH₃)₃ → [vacancy] + HfF(CH₃)₃ + 3 AlF(CH₃)₂. It starts from a rebuilt surface, 0.09 eV below the prepared one in r²SCAN+rVV10, in which the Hf atom has 6 F as neighbours. HSE06-D3(BJ), rev-vdW-DF2 and above all RPBE put the prepared surface below the rebuilt one, which shifts their values wherever only one side is rebuilt.", "r²SCAN+rVV10": 2.94, "HSE06-D3(BJ)": 2.34, "rev-vdW-DF2": 2.01, "RPBE": 0.05, "ωB97M-V": 2.95}, {"member": "amorphous HfF₄", "note": "[surface] + 3 Al(CH₃)₃ → [vacancy] + HfF(CH₃)₃ + 3 AlF(CH₃)₂. Its own record lists a doubt.", "r²SCAN+rVV10": 3.72, "HSE06-D3(BJ)": 3.46, "rev-vdW-DF2": 2.97, "RPBE": 1.54, "ωB97M-V": 3.73}], "agreement": {"margin": 0.03, "all methods but RPBE": {"on_each_member's_sign": {"agree": 4, "disagree": 0}, "on_each_pair's_order": {"agree": 5, "disagree": 1}}, "all methods": {"on_each_member's_sign": {"agree": 4, "disagree": 0}, "on_each_pair's_order": {"agree": 4, "disagree": 2}}, "HSE06-D3(BJ) against r²SCAN+rVV10": {"on_each_member's_sign": {"agree": 4, "disagree": 0}, "on_each_pair's_order": {"agree": 5, "disagree": 0, "too_close_to_tell": 1}, "mean_difference": -0.358, "mean_absolute_difference_as_percent_of_the_mean_size": 9.7, "mean_absolute_difference_in_changes_between_members_as_percent_of_their_mean_size": 34.0}, "rev-vdW-DF2 against r²SCAN+rVV10": {"on_each_member's_sign": {"agree": 4, "disagree": 0}, "on_each_pair's_order": {"agree": 5, "disagree": 0, "too_close_to_tell": 1}, "mean_difference": -0.803, "mean_absolute_difference_as_percent_of_the_mean_size": 21.8, "mean_absolute_difference_in_changes_between_members_as_percent_of_their_mean_size": 27.1}, "ωB97M-V against r²SCAN+rVV10": {"on_each_member's_sign": {"agree": 4, "disagree": 0}, "on_each_pair's_order": {"agree": 5, "disagree": 0, "too_close_to_tell": 1}, "mean_difference": -0.0125, "mean_absolute_difference_as_percent_of_the_mean_size": 0.6, "mean_absolute_difference_in_changes_between_members_as_percent_of_their_mean_size": 5.3}, "RPBE against r²SCAN+rVV10": {"on_each_member's_sign": {"agree": 4, "disagree": 0}, "on_each_pair's_order": {"agree": 4, "disagree": 1, "too_close_to_tell": 1}, "mean_difference": -2.38, "mean_absolute_difference_as_percent_of_the_mean_size": 64.5, "mean_absolute_difference_in_changes_between_members_as_percent_of_their_mean_size": 95.4}}}]}